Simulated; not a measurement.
{"formula": "HfRh3", "space_group": "Pm-3m", "property": "the elastic constants, and the bulk, shear and Young's moduli, in a hybrid", "method": {"name": "small strains in a hybrid, starting from the crystal as relaxed in r²SCANh", "program": "dft", "run_in": "r²SCANh", "as_run": ["The DFT code strained the relaxed crystal in r²SCANh. Its stresses are corrected for a coarse k-mesh by runs of r²SCAN. r²SCAN has next to no gap there, so that correction is rough. With unscreened exchange a metal's shear constants may be further off."], "in_general": "The crystal is strained slightly along each independent direction, in the hybrid that relaxed it and its own magnetic order. Each cell's atoms are relaxed on a coarse k-mesh, and r²SCAN's change of stress on a fine one corrects for that, except in a magnetic or correlated insulator, or where a strain nearly closes r²SCAN's gap. The moduli are Hill's means at 0 K. The DFT code relaxes the crystal and each strained cell's atoms, and gives the stresses. Our own scripts combine them and fit the constants."}, "caution": "Some of these results are doubtful; see the notes after them.", "values": {"bulk_modulus_in_GPa": 248, "shear_modulus_in_GPa": 138, "Young's_modulus_in_GPa": 349}, "structure": {"cell": {"a": 3.904}, "sites": [["Hf", "1a", 0, 0, 0], ["Rh", "3c", 0, 0.5, 0.5]], "relaxed_in": "r²SCANh", "starting_structure": "a measured one from the Crystallography Open Database"}, "notes_on_the_results": {"notes": ["The DFT code strained the relaxed crystal in r²SCANh. Its stresses are corrected for a coarse k-mesh by runs of r²SCAN. r²SCAN has next to no gap there, so that correction is rough. With unscreened exchange a metal's shear constants may be further off.", "Elastic constants in GPa (atoms relaxed under strains of about 2%): C₁₁ = 382, C₁₂ = 182, C₄₄ = 171.", "A polycrystal, by Hill's mean: bulk modulus 248 GPa, shear modulus 138 GPa, Young's modulus 349 GPa, Poisson's ratio 0.27.", "With 686 k-points on the coarse mesh in place of 500, the bulk and shear moduli are 248 and 137 GPa, and single strains' stiffnesses move by up to 2%.", "Held at the hybrid's lattice and not its own, and with its atoms relaxed, r²SCAN gives a bulk modulus of 251 GPa and a shear modulus of 130 GPa."], "on_the_method": {"caveats": ["With 686 k-points on the coarse mesh in place of 500, the bulk and shear moduli are 248 and 137 GPa, and single strains' stiffnesses move by up to 2%."]}}, "run_times": {"this_calculation": ["r²SCAN relaxation in a fixed cell for the elastic constants, 3 runs (4 atoms, 19×19×19 k-mesh, 1 step): 8 to 34 s each on 16 vCPUs (Intel Xeon), summing to 70 s.", "r²SCANh relaxation in a fixed cell for the elastic constants, 2 runs (4 atoms, 500 k-points, 1 step): 1.7 to 4.0 min each on 16 vCPUs.", "r²SCAN single point for the elastic constants, 4 runs (4 atoms): from 7 s (500 k-points) to 13 s (686 k-points) on 4 vCPUs, summing to 38 s.", "r²SCAN single point for the elastic constants, 2 runs (4 atoms, 19×19×19 k-mesh): 22 to 38 s each on 16 vCPUs (Intel Xeon).", "r²SCANh single point for the elastic constants, 2 runs (4 atoms, 686 k-points): 68 to 89 s each on 16 vCPUs.", "Together these used 2.9 vCPU-hours."]}}